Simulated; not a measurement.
{"formula": "Ba2Al7Ge", "space_group": "P-4m2", "property": "electric field gradients and quadrupole couplings", "method": {"name": "r²SCAN", "program": "dft", "known_error": "In our tests on 74 crystals, 83 quadrupole couplings of various elements lay typically 10% from the measured ones, and within 25% four times in five, though small ones can be far off."}, "notes": ["The gradients are for atoms at rest. Vzz is the tensor's principal value of largest size. A coupling is the size of eQVzz/h, for the isotope's tabulated quadrupole moment Q (Stone, IAEA, INDC(NDS)-0833, 2021). A site's number counts its element's sites in the structure's order."], "caution": "Some of these results are doubtful; see the notes after them.", "structure": {"cell": {"a": 4.63, "c": 11.027}, "sites": [["Ba", "2g", 0, 0.5, 0.2533], ["Al", "1a", 0, 0, 0], ["Al", "1b", 0.5, 0.5, 0], ["Al", "1c", 0.5, 0.5, 0.5], ["Al", "2g", 0, 0.5, 0.624], ["Al", "2g", 0, 0.5, 0.869], ["Ge", "1d", 0, 0, 0.5]], "relaxed_in": "r²SCAN", "starting_structure": "a calculated one from the Alexandria database"}, "values": {"sites": {"Ba": {"Vzz_1e21_V_per_m2": 2.33, "asymmetry": 0.83, "isotope": "137Ba", "quadrupole_coupling_size_MHz": 13.3, "highest_NQR_line_MHz": 7.38}, "Al1": {"Vzz_1e21_V_per_m2": -2.05, "asymmetry": 0.0, "Vzz_axis": "along c", "isotope": "27Al", "quadrupole_coupling_size_MHz": 7.27, "highest_NQR_line_MHz": 2.18}, "Al2": {"Vzz_1e21_V_per_m2": -2.14, "asymmetry": 0.0, "Vzz_axis": "along c", "isotope": "27Al", "quadrupole_coupling_size_MHz": 7.6, "highest_NQR_line_MHz": 2.28}, "Al3": {"Vzz_1e21_V_per_m2": -2.29, "asymmetry": 0.0, "Vzz_axis": "along c", "isotope": "27Al", "quadrupole_coupling_size_MHz": 8.11, "highest_NQR_line_MHz": 2.43}, "Al4": {"Vzz_1e21_V_per_m2": 2.02, "asymmetry": 0.22, "Vzz_axis": "at right angles to c", "isotope": "27Al", "quadrupole_coupling_size_MHz": 7.17, "highest_NQR_line_MHz": 2.13}, "Al5": {"Vzz_1e21_V_per_m2": -0.3, "asymmetry": 0.03, "Vzz_axis": "along c (towards a neighbouring Al)", "isotope": "27Al", "quadrupole_coupling_size_MHz": 1.08, "highest_NQR_line_MHz": 0.324}, "Ge": {"Vzz_1e21_V_per_m2": -10.8, "asymmetry": 0.0, "isotope": "73Ge", "quadrupole_coupling_size_MHz": 51.2, "highest_NQR_line_MHz": 8.53}}}, "ground_state": {"method": "r²SCAN", "program": "dft", "energy_above_hull_meV_per_atom": 43, "magnetic_order": "none"}, "notes_on_the_results": {"notes": ["By Löwdin's projections, Al1's p orbital along the axis of Vzz holds 0.78 electrons, and the two across it 0.64 each on average; Al2's p orbital along the axis of Vzz holds 0.78 electrons, and the two across it 0.64 each on average; Al3's p orbital along the axis of Vzz holds 0.79 electrons, and the two across it 0.63 each on average. These counts move charge from anions to cations, so they compare only between sites with like neighbours, and to about 0.03 electron. In our tests an imbalance of under 0.2 electron followed the gradient poorly.", "At Ba and Ge, a coarser mesh of k-points may change the gradient by up to a quarter, or by 0.04 × 10²¹ V/m² where it is small.", "Where the asymmetry is near 1, Vzz's sign and axis say little."]}, "run_times": {"this_property": ["r²SCAN single point with electric field gradients (10 atoms, 1,620 k-points): 14 s on 16 vCPUs (AMD EPYC).", "r²SCAN single point with electric field gradients (10 atoms, 784 k-points): 19 s on 4 vCPUs (AMD EPYC).", "r²SCAN single point (10 atoms, 384 k-points): 16 s on 4 vCPUs (AMD EPYC).", "Together these used 6.1 vCPU-minutes."]}}